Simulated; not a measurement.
{"formula": "CuWO4", "space_group": "P-1", "property": "the elastic constants, and the bulk, shear and Young's moduli", "method": {"name": "small strains, starting from the crystal as relaxed in BEEF-vdW", "program": "VASP 6.6.1", "run_in": "BEEF-vdW", "as_run": ["VASP strained the relaxed crystal, in BEEF-vdW."], "by_quantity": ["bulk modulus: BEEF-vdW, Hill's mean"], "in_general": "The cell is strained slightly along each independent direction, its atoms are relaxed, and the elastic constants are read from the stresses, in the ground state's own method and magnetic order. The moduli are Hill's means for a dense polycrystal at 0 K. They say how a perfect crystal gives at first, and nothing of when it yields or breaks. Our DFT code, VASP or ABINIT gives the forces and stresses, and our own scripts fit the constants to them. Outside our DFT code they also relax the atoms, and they correct VASP's stress for its cutoff."}, "notes": ["VASP strained the relaxed crystal, in BEEF-vdW."], "caution": "Some of these results are doubtful; see the notes after them.", "values": {"bulk_modulus_in_GPa": 72, "shear_modulus_in_GPa": 40, "Young's_modulus_in_GPa": 102}, "structure": {"cell": {"a": 4.913, "b": 4.952, "c": 6.13, "alpha": 86.91, "beta": 78.71, "gamma": 85.17}, "sites": [["Cu", "2i", 0.0093, 0.2521, 0.3453], ["W", "2i", 0.4749, 0.2581, 0.8327], ["O", "2i", 0.2329, 0.9012, 0.3781], ["O", "2i", 0.2586, 0.4354, 0.662], ["O", "2i", 0.2885, 0.9598, 0.9203], ["O", "2i", 0.292, 0.4316, 0.1231]], "relaxed_in": "BEEF-vdW", "starting_structure": "a measured one from the Crystallography Open Database"}, "notes_on_the_results": {"notes": ["Elastic constants in GPa (atoms relaxed under strains of about 1%, x along a and y in the plane of a and b): C₁₁ = 134, C₁₂ = 76.1, C₁₃ = 71.9, C₂₂ = 219, C₂₃ = 81.6, C₃₃ = 141, C₄₄ = 62.6, C₅₅ = 46.1, C₆₆ = 57.6, C₁₄ = −6.3, C₁₅ = −50.7, C₁₆ = −36.1, C₂₄ = −20.0, C₂₅ = −16.0, C₂₆ = −46.8, C₃₄ = −28.3, C₃₅ = −45.1, C₃₆ = −11.8, C₄₅ = 2.0, C₄₆ = 0.0, C₅₆ = −1.6.", "A polycrystal, by Hill's mean: bulk modulus 71.8 GPa, shear modulus 40.5 GPa, Young's modulus 102 GPa, Poisson's ratio 0.26. The crystal is so anisotropic that the mean is only a rough guide, since Reuss's and Voigt's bounds put the bulk modulus between 37.7 and 106 GPa and the shear modulus between 30.0 and 50.9 GPa."]}, "run_times": {"this_calculation": ["The learned potential PET-OMat, finite-difference Hessian to precondition DFT's relaxation, 13 runs (24 atoms): 10 to 11 s each on 4 vCPUs (AMD EPYC), summing to 2.3 min.", "VASP, BEEF-vdW relaxation in a fixed cell for the elastic constants, 13 runs (24 atoms, 180 k-points, spin-polarised): from 25 min (3 steps) to 94 min (4 steps) on 32 vCPUs, summing to 12 h.", "Together these used 370 vCPU-hours."]}}